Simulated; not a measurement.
{"formula": "Ti8ON7", "space_group": "Fm-3m", "property": "core-level shift in X-ray photoemission", "of": {"line": "O 1s", "reference": "IrO₂, in space group 136"}, "method": {"name": "r²SCAN without spin–orbit coupling, with a core electron lifted to the Fermi level on one atom in a supercell of 64 atoms, and the valence electrons relaxed (ΔSCF). Our own script subtracts the reference crystal's result", "program": "VASP 6.6.1", "known_error": "In our tests on 43 lines of metals it missed the measured shifts by 0.3 eV on average, and Pd's and Pt's in intermetallics were about 0.6 too high."}, "notes": ["A positive shift is a higher binding energy than the reference's. The initial-state part is from the level's depth in the ground state, and the screening part is positive where the hole is screened less well than in the reference. Satellites, vibrations and surfaces are left out.", "The level's depth is from the crystal's own cell, and the screening part from two runs of the supercell with the same settings, with the hole and without. There the hole's atom is a species of its own, and the others may have softer PAW files.", "The reference was calculated at its measured structure."], "structure": {"cell": {"a": 8.483}, "sites": [["Ti", "8c", 0.25, 0.25, 0.25], ["Ti", "24e", 0.2612, 0, 0], ["O", "4a", 0, 0, 0], ["N", "4b", 0.5, 0.5, 0.5], ["N", "24d", 0, 0.25, 0.25]], "relaxed_in": "r²SCAN", "starting_structure": "an ordered model of a disordered alloy, made by putting other elements into a structure from the Materials Project or the Crystallography Open Database and relaxing it with the learned potential PET-OMat"}, "values": {"binding_energy_from_the_fermi_level_eV": 531.43, "binding_energy_shift_eV": 1.43, "initial_state_part_eV": 0.83, "screening_part_eV": 0.6, "counted_from": "the Fermi level", "reference_counted_from": "the Fermi level"}, "ground_state": {"method": "r²SCAN", "program": "our DFT code", "energy_above_hull_meV_per_atom": 2, "magnetic_order": "none"}, "run_times": {"this_property": ["VASP, r²SCAN ground state with its core levels, 2 runs: 61 s (6 atoms, 1,408 k-points) and 2.5 min (16 atoms, 9×9×9 k-mesh) on 16 vCPUs (AMD EPYC).", "VASP, r²SCAN ΔSCF core-level binding energy from a ground state and a core-hole run, 2 runs: 10 min (64 atoms, 54 k-points) and 15 min (48 atoms, 75 k-points) on 16 vCPUs.", "Together these used 7.7 vCPU-hours.", "Its runs, timed or not, include those on its reference."]}}